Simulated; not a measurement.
{"formula": "Ca2Bi2O5", "space_group": "P2_1/c", "property": "band gap", "method": {"name": "HSE06, without phonons or spin–orbit coupling, but for the values that name the coupling", "program": "dft", "known_error": "In our tests on 150 semiconductors to which it gave 1 to 4 eV, HSE06 missed the measured gap by 0.3 eV on average, and was up to about 1 eV too narrow in ionic ones."}, "notes": ["The change that spin–orbit coupling makes to the gap is from HSE06 made self-consistent with it.", "In our tests on 16 gaps under 4 eV, HSE06 with the coupling was 0.2 eV narrower than measured on average, and it can be 1 eV narrower in an ionic crystal."], "values": {"band_gap_eV": 2.89, "gap_type": "direct", "valence_top_at": "Γ", "conduction_bottom_at": "Γ", "least_direct_gap_eV": 2.89, "band_gap_with_spin_orbit_eV": 2.74, "least_direct_gap_with_spin_orbit_eV": 2.74}, "structure": {"cell": {"a": 7.034, "b": 6.665, "c": 6.243, "beta": 104.15}, "sites": [["Ca", "4e", 0.3892, 0.0811, 0.2093], ["Bi", "4e", 0.1235, 0.6187, 0.2297], ["O", "2a", 0, 0, 0], ["O", "4e", 0.3104, 0.6779, 0.9396], ["O", "4e", 0.3339, 0.1041, 0.8197]], "relaxed_in": "r²SCAN", "starting_structure": "a guess, made by putting other elements into another crystal's structure, and relaxing or resizing it with learned potentials"}, "ground_state": {"method": "r²SCAN", "program": "dft", "energy_above_hull_meV_per_atom": 51, "band_gap_eV": 2.35, "band_gap_with_spin_orbit_eV": 2.2, "magnetic_order": "none"}, "notes_on_the_results": {"notes": ["The remaining notes are on the crystal's structure and ground state.", "Another structure of this formula, one from the Materials Project in space group P-1, lies 44 meV per atom below the crystal."]}, "run_times": {"this_property": ["HSE06 single point with band energies (18 atoms, 36 k-points, bands at 2 k-points): 35 s on 16 vCPUs (AMD EPYC).", "HSE06 single point (18 atoms, 18 k-points): 15 s on 16 vCPUs (AMD EPYC).", "HSE06+SOC single point (18 atoms, 18 k-points): 85 s on 16 vCPUs (AMD EPYC).", "Together these used 36 vCPU-minutes."]}}